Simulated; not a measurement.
{"formula": "Ra2MnSi2O7", "space_group": "P-42_1m", "property": "altermagnetism and spin splitting", "method": {"name": "r²SCAN+U (U = 1.7 eV on Mn)", "program": "dft", "known_error": "Its classing of a given order agreed with a second analysis for all 137 antiferromagnets in our tests, and r²SCAN overstated the largest splitting by 40% in the one metal that we set against photoemission (Yang et al., arXiv:2405.12575)."}, "notes": ["These values belong to the calculated collinear order, which may well not be the real one, and another order would have others.", "The remaining notes are on the crystal's structure and ground state.", "Nearly all the compounds of Ra from which the hull is built are copies of like elements' compounds, so a missing competing phase is likelier than usual.", "In our tests on oxides of divalent Mn or Ni, the gap in r²SCAN with a U was mostly too narrow, by up to 1.8 eV.", "r²SCAN+U can choose the wrong magnetic order, or give one to a crystal that really has none."], "values": {"is_altermagnet": true, "largest_spin_moment_within_a_sphere_μB": 4.1, "wave_type": "g", "mean_splitting_in_the_top_1_eV_of_filled_states_eV": 0.001, "mean_splitting_in_the_bottom_1_eV_of_empty_states_eV": 0.0, "largest_splitting_in_those_filled_states_eV": 0.005, "is_clearly_below_other_sorts_of_order": false, "best_other_order_less_best_altermagnet_meV_per_magnetic_atom": 0.1}, "structure": {"cell": {"a": 8.446, "c": 5.523}, "sites": [["Ra", "4e", 0.1653, 0.6653, 0.4893], ["Mn", "2a", 0, 0, 0], ["Si", "4e", 0.366, 0.866, 0.0414], ["O", "2c", 0, 0.5, 0.8712], ["O", "4e", 0.3601, 0.8601, 0.751], ["O", "8f", 0.0761, 0.2026, 0.8262]], "relaxed_in": "r²SCAN+U (U = 1.7 eV on Mn)", "starting_structure": "a guess, made by putting other elements into another crystal's structure, with its cell estimated from like compounds, by learned potentials and a fit to DFT's volumes"}, "ground_state": {"method": "r²SCAN+U", "program": "dft", "energy_above_hull_meV_per_atom": 0, "magnetic_order": "antiferromagnetic"}, "notes_on_the_results": {"notes": ["In the calculated order, spins are parallel out to 5.52 Å, and opposed in all of the Mn–Mn pairs at 5.97 Å and in all at 8.13 Å. The real crystal's pattern can be another.", "It is an altermagnet, of g-wave type. No translation or inversion takes one spin's atoms to the other's, but a twofold screw rotation does. So the two spins' bands are split, with a sign that changes across four surfaces through Γ. Of the orders that were searched, the best that isn't an altermagnet lies within 0.5 meV per Mn of it, which is too close to rank. That compares the best order of each sort on the structure and k-points of the search's rougher runs, and so leaves out what each gains by relaxing. An order that alternates from cell to cell is no altermagnet. For each of the 5 distinct ways to double the cell, the one that is most like this order was also run, with no atom moved from this order's own relaxed structure. The lowest of those, which alternates across the (001) planes, lies within 0.5 meV per Mn of it, which is too close to rank. The energy that is given for the best other order counts the lowest of the doubled cells too.", "The splittings leave out spin–orbit coupling, and are between each band and the same band of the other spin at its k-point. A mean splitting is over a mesh of 251 k-points that is skewed to keep off the planes where symmetry allows no splitting. The largest splitting found in the top 1 eV of the filled states is 0.005 eV, between −0.94 and −0.93 eV from the valence top, at a point near k = (0.41, 0.2, 0.08). Bands are paired in order of energy, which understates a splitting where they cross. Here k is in the reciprocal axes of the conventional cell."]}, "run_times": {"this_property": ["r²SCAN+U single point with band energies (24 atoms, 175 k-points, bands at 125 k-points, spin-polarised): 4.7 min on 16 vCPUs (Intel Xeon).", "r²SCAN+U single point, 6 runs (spin-polarised): from 41 s (24 atoms, 64 k-points) to 2.2 min (48 atoms, 32 k-points) on 16 vCPUs (Intel Xeon), summing to 10 min.", "Together these used 3.9 vCPU-hours."]}}